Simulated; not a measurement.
{"fragment": "RuOF4", "formula": "RuOF4", "covered_by": "B*, 24 in the cell, or 23.6 a nm²", "face": "Ru(0001)", "about": "Part of a network of reactions for the thermal atomic layer deposition of Ru on itself. The slab was cut from the crystal at rev-vdW-DF2's lattice (a = 2.711, c = 4.276 Å), and is 6.4 Å thick, with its lowest 50% of atoms held. In rev-vdW-DF2's tests of this slab with Cl, CO and an adatom, a finer k-mesh than the energies' moved an energy of adsorption by up to 0.01 eV (0.5%), a wider cell (where the site was the same) by 0.01 eV (0.6%), and more held layers by 0.07 eV (3.3%), where the percentages are of those energies' mean size.", "method": "Plane-wave PAW DFT in our DFT code. rev-vdW-DF2 made the structures and vibrations, from starts that learned potentials proposed, and r²SCAN+rVV10, optB88-vdW and RPBE are single points on those structures. optB88-vdW is close kin to rev-vdW-DF2, so their agreement shows little. RPBE has no dispersion, so it binds large fragments too weakly, to the slab and to each other. A star marks what is adsorbed. Energies are electronic, with no zero-point energy unless they say so. PET-MAD ran with D3 dispersion. The slab is Ru64, with its lowest 32 atoms held, in a cell of 1.02 nm² by 25 Å, with a dipole correction. Its k-mesh is 2×2 shifted for structures and 3×3 shifted for energies, which are extrapolated from a Gaussian smearing of 0.2 eV. Each energy had a search for lower electronic states. rev-vdW-DF2's also tested for a magnet, and the other methods have spin only where it found one. In a bond or a structure the slab's atoms are marked (s) and the layer's (l), and z is from the slab's highest atom under the layer alone. Atoms count as bonded within 1.22 times the sum of their covalent radii plus 0.1 Å, and hollows of different stacking aren't told apart. Wavenumbers are with the slab held still, so by the reduced mass the stretch of a bond to one of its atoms is too low, by up to about half where that atom is much the lighter. The layer is held still too, so the stretch of a heavy atom's bond to one of its light atoms can be several times too low. The layer serves as the surface. Its atoms stay near their places in the lowest arrangement found in which all touch the slab, and none of the slab's moves by over about 1.8 Å. Each energy is taken against that layer alone. Whatever the equation names is added to the whole layer. Whether such a layer would form, or last at a process's temperature, isn't tested here.", "the_layer_alone_in_rev-vdW-DF2": {"copies_by_their_bonds": {"B to 3 Ru": 14, "B to 2 Ru": 7, "B to 1 Ru": 3}, "contacts_of_bonding_length_between_copies": {"B–B": 40}}, "known_errors": ["Against 9 binding energies of H, O and small molecules on Ru, Rh and Ir, derived from measurements, the mean absolute error was 0.33 eV (29% of the mean size) in rev-vdW-DF2, 0.49 (43%) in r²SCAN+rVV10, 0.33 (29%) in optB88-vdW and 0.29 (25%) in RPBE. In rev-vdW-DF2, all of them were too strong. RPBE's error is mostly that of NH₃ and two alkanes, which it binds too weakly or not at all. In rev-vdW-DF2, 7 differences between them of over 0.2 eV (0.61 on average) were 25% off, and 100% had the right sign. So rev-vdW-DF2 missed our pass mark (0.2 eV and 25%, with differences under 50% off and 85% right in sign). Trends between faces are barely tested. No measured case had a halogen, a precursor or a large ligand, or was on Mo or a compound.", "In all 26 whole reactions that were checked against tabulated enthalpies (of metal halides, carbonyls and RuO₄), all four methods put the way from the gaseous precursor to the film too far uphill, by a mean 1.6 to 1.9 eV a molecule (47% to 57% of the mean size). Their spread doesn't show this error, and how it's shared among the steps is unknown.", "That check is of clean faces. Among spectators only two values were checked, water's binding among O on Ru and CO's barrier to burning among O on Rh (with 0.44 of a layer, against the measured 0.5), and the mean absolute error was 0.18 eV (20% of the mean size) in rev-vdW-DF2, 0.33 (37%) in r²SCAN+rVV10, 0.18 (21%) in optB88-vdW and 0.27 (30%) in RPBE. These are too few for a pass.", "A lower arrangement may exist. A fragment that is no step's reactant has seldom had such a start.", "Of 161 random states and tops on covered faces, a search twice as long from another seed found one lower by over 0.1 eV for 29 (18%), by 1.12 eV at most, and only a higher one for 25. It found one for 1 of the 2 that had none.", "In 14 random cases with no spin in the narrower cells, VASP's r²SCAN+rVV10 gave the saddles' heights over their two ends within 0.008 eV of this program's on average (1.0% of their mean size), and 0.04 eV at worst."], "search": "The learned potential PET-MAD relaxed 112 starts, and then 96 changes to the lowest. The starts brought the free molecule down onto the layer, so a lower form may lie behind a barrier. Another learned potential relaxed the lowest again, with more starts. DFT relaxed 4 of the proposed structures.", "reaction": "RuOF4(g) → RuOF4*", "its_energy_eV": {"covered": {"rev-vdW-DF2": -4.73, "r²SCAN+rVV10": -5.53, "optB88-vdW": -4.88, "RPBE": -3.73, "range": "1.80 eV, 38% of their mean size (0.80 eV without RPBE)", "signs": "agree"}, "clean": {"rev-vdW-DF2": -4.61, "r²SCAN+rVV10": -5.4, "optB88-vdW": -4.69, "RPBE": -2.98}}, "rise_from_the_clean_face_eV": {"rev-vdW-DF2": -0.12, "r²SCAN+rVV10": -0.12, "optB88-vdW": -0.19, "RPBE": -0.75, "range": "0.63 eV, 214% of their mean size (0.07 eV without RPBE)", "signs": "agree"}, "in_rev-vdW-DF2": {"bonded": "F to 1 B (×2); O to 2 B", "bonded_on_the_clean_face": "Ru to 3 Ru; F to 1 Ru (×3); O to 2 Ru", "bonds_to_the_slab_Å": {"F3–B(l)": [1.42], "F5–B(l)": [1.45], "O6–B(l)": [1.44, 1.47]}, "own_bonds_Å": {"Ru1–F2": 1.87, "Ru1–F3": 2.22, "Ru1–F4": 1.87, "Ru1–F5": 2.2, "Ru1–O6": 2.08}, "bader_charge_e": -2.61, "bader_charges_e": {"Ru1": 1.55, "F2": -0.55, "F3": -0.81, "F4": -0.53, "F5": -0.8, "O6": -1.47}, "work_function_eV": {"the_layer_alone": 5.31, "with_it": 5.75}, "moment_of_the_cell_μB": 1.13, "structure_Å": "Ru1 0.00 0.00 4.17; F2 1.77 0.56 4.42; F3 -2.15 -0.23 3.70; F4 -0.05 -1.64 5.05; F5 -0.49 2.05 3.55; O6 0.50 -1.15 2.50; B(l) -2.43 -0.35 2.31; B(l) -0.91 2.44 2.22; B(l) 1.68 -1.06 1.63; B(l) -0.26 -1.03 1.29"}, "notes": ["RuOF4* is bound differently on the clean face (Ru to 3 Ru; F to 1 Ru (×3); O to 2 Ru), so the two faces' values are of unlike states."], "doubts": ["Some of these results are doubtful; see the notes after them."], "notes_on_the_results": {"doubts": ["On PET-MAD 27 of 112 starts of RuOF4* broke up, so it may split as it lands. Its state is only the lowest that stayed whole."]}, "run_times": ["a search for a fragment's layers with the learned potential PET-MAD (88 atoms): 1,464 s on 16 vCPUs (AMD EPYC).", "anneals by molecular dynamics, and relaxations with a learned potential, and not DFT (88 atoms): 87 s on one shared H100.", "relaxations with a learned potential, and not DFT, 2 runs (88 to 94 atoms): 2 to 21 s each on one shared H100.", "rev-vdW-DF2 relaxation of a slab in our DFT code, 9 runs (88 to 94 atoms): 61 to 594 s each on 16 vCPUs (AMD EPYC, Intel Xeon).", "rev-vdW-DF2 single point on a slab in our DFT code, with a search for lower electronic states, 4 runs (88 to 94 atoms): 57 to 1,042 s each on 16 vCPUs (AMD EPYC, Intel Xeon).", "a search for a fragment's poses with the learned potential PET-MAD (94 atoms): 1,793 s on 16 vCPUs (AMD EPYC).", "r²SCAN+rVV10 single point on a slab in our DFT code, with a search for lower electronic states, 2 runs (88 to 94 atoms): 493 to 1,081 s each on 16 vCPUs (AMD EPYC, Intel Xeon).", "optB88-vdW single point on a slab in our DFT code, with a search for lower electronic states, 2 runs (88 to 94 atoms): 52 to 697 s each on 16 vCPUs (Intel Xeon).", "RPBE single point on a slab in our DFT code, with a search for lower electronic states, 2 runs (88 to 94 atoms): 123 to 712 s each on 16 vCPUs (AMD EPYC, Intel Xeon).", "rev-vdW-DF2 force constants of an adsorbate by finite differences in our DFT code (94 atoms): 857 s on 16 vCPUs (AMD EPYC)."]}